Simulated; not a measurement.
{"formula": "GeH2SI2", "space_group": "Cmc2_1", "property": "refractive index and optical absorption", "method": {"name": "r²SCAN+rVV10 by independent particles, moved to HSE06's gap, without excitons, local fields, phonons or spin–orbit coupling", "program": "dft", "known_error": "In our tests on 54 crystals with direct gaps over 1.2 eV, it missed the refractive index measured below the gap by 3% on average, while Abbe numbers were about a quarter too high, and absorption near the edge was often only half the measured."}, "notes": ["Local fields would lower the index and the absorption most for light polarised perpendicular to its chains. If p, d or f levels of I form a band edge, spin–orbit coupling mixes them, which can brighten a weak or forbidden transition, though not one that parity forbids, and can shrink the spread between polarisations.", "The onsets share the error of HSE06's gap. In our tests on 150 semiconductors to which it gave 1 to 4 eV, HSE06 missed the measured gap by 0.3 eV on average, and was up to about 1 eV too narrow in ionic ones.", "Coordinates of k are in the reciprocal axes of the conventional cell.", "The remaining notes are on the crystal's structure and ground state.", "The gap in r²SCAN+rVV10 is typically 20 to 30% too narrow, by our tests."], "values": {"refractive_index_at_long_wavelengths": 2.33, "electronic_permittivity": 5.42, "refractive_index_at_589_nm": 2.79, "refractive_index_at_589_nm_by_polarisation": {"along a": 2.47, "along b": 3.28, "along c": 2.53}, "birefringence_at_long_wavelengths": 0.095, "birefringence_at_589_nm": 0.81, "abbe_number": null, "onset_of_direct_absorption_at_1_per_μm_eV": 2.18, "onset_above_band_gap_eV": 0.2, "onset_of_direct_absorption_at_10_per_μm_eV": 2.24, "direct_absorption_at_589_nm_per_μm": 0, "efficiency_of_an_ideal_solar_cell_0.5_μm_thick_by_direct_absorption_percent": 17.1}, "structure": {"cell": {"a": 14.515, "b": 5.61, "c": 8.495}, "sites": [["Ge", "4a", 0, 0.002, 0], ["H", "8b", 0.0679, 0.504, 0.3768], ["S", "4a", 0, 0.5269, 0.4852], ["I", "8b", 0.1442, 0.031, 0.2116]], "relaxed_in": "r²SCAN+rVV10", "starting_structure": "a calculated one from the Alexandria database"}, "ground_state": {"method": "r²SCAN+rVV10", "program": "dft", "energy_above_hull_meV_per_atom": 63, "magnetic_order": "none"}, "notes_on_the_results": {"notes": ["Every transition is moved up by 0.45 eV, which makes the least direct gap 2.11 eV, as in HSE06. The band gap in HSE06 is 1.98 eV, and without phonons nothing is absorbed between the two.", "The transition across r²SCAN+rVV10's least direct gap, at a point near k = (0.5, 0.5, 0.32), is forbidden or nearly so: its Kane energy 2|p|²/m is under 0.01 eV. The first transition at that point whose mean Kane energy is 1 eV or more lies 0.13 eV higher.", "Some polarisation reaches 1 per μm at 2.17 eV, and at 2.27 eV all of them do, a spread of 0.11 eV. By axis, it is first reached at 2.25 eV along a, 2.17 eV along b and 2.27 eV along c.", "Up to 9 eV, the mean ε₂, smoothed by 0.1 eV, has peaks of 3.6 at 2.5 eV, 9.9 at 4.5 eV and 2.6 at 8.1 eV.", "The mean index doesn't rise from 656 nm to 486, where it is 2.59 and 2.42, so it has no Abbe number.", "Sunlight (AM1.5G) offers 15.0 mA/cm² above the band gap of 1.98 eV, of which a film 500 nm thick on a mirror, with no reflection at its front, absorbs 11.1 by direct transitions. With only the radiative loss of a perfect absorber with that gap, a film's efficiency would be 17.1%."]}, "run_times": {"this_property": ["HSE06 single point with band energies (12 atoms, 36 k-points, bands at 3 k-points): 52 s on 16 vCPUs (Intel Xeon).", "r²SCAN+rVV10 single point with independent-particle optics (12 atoms, 48 k-points, 118 bands, k·p interpolation between the k-points): 88 s on 4 vCPUs (Intel Xeon).", "r²SCAN+rVV10 single point with independent-particle optics (12 atoms, 48 k-points, 1 k-point for the optics, 23 empty bands): 43 s on 4 vCPUs (Intel Xeon).", "Together these used 23 vCPU-minutes."]}}